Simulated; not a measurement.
{"formula": "LaNb8O14", "space_group": "Pbam", "property": "magnetic ground state among collinear orders", "method": {"name": "r²SCAN", "program": "dft", "known_error": "On oxides and halides that come out as metals without a U in our tests, it told rightly whether a magnet has a net moment or is an antiferromagnet in 25 of 44, and gave moments to 32 of 38 that have no magnetic order. Its competing phases and elements may have used any of our builds. Put on one zero, their energies agreed within 0.13 meV per atom in nine of ten, but about one magnetic run in fifty ended in another state."}, "structure": {"cell": {"a": 9.158, "b": 10.304, "c": 5.978}, "sites": [["La", "2a", 0, 0, 0], ["Nb", "4g", 0.1199, 0.3359, 0], ["Nb", "4h", 0.1149, 0.8355, 0.5], ["Nb", "8i", 0.1258, 0.5765, 0.2307], ["O", "2b", 0, 0, 0.5], ["O", "2d", 0, 0.5, 0.5], ["O", "4g", 0.2286, 0.147, 0], ["O", "4h", 0.2339, 0.6804, 0.5], ["O", "8i", 0.0042, 0.7537, 0.2446], ["O", "8i", 0.2334, 0.9168, 0.2408]], "relaxed_in": "r²SCAN", "starting_structure": "a calculated one from the Materials Project"}, "values": {"magnetic_order": "none", "kind_of_order_is_decided_in_this_method": true, "net_moment_μB_per_formula_unit": 0.0}, "ground_state": {"method": "r²SCAN", "program": "dft", "energy_above_hull_meV_per_atom": 14}, "notes_on_the_results": {"notes": ["No lower state came from starting with parallel or opposed spins.", "The ground state's Fermi level lies about 0.4 eV above a gap of about 0.5 eV, with 2 electrons between them for every 46 atoms."]}}